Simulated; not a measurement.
{"material": "amorphous Si₅₆B₃₂Mg₁₂ oxide", "family": "silicate glasses and oxynitrides", "design": {"base": "Si", "second": "Mg", "second_percent": 12, "third": "B", "third_percent": 32, "fourth": null, "fourth_percent": 0, "nitrogen": 0}, "nominal_atomic_percent": {"B": 11.76, "Mg": 4.41, "O": 63.24, "Si": 20.59}, "method": "The learned potential PET-MAD-S 1.6 cooled 6 melts of about 102 atoms (starting temperature 4100 to 4400 K) at 110 to 120 K/ps, with its pressure corrected to DFT's, to 45% of their starting temperature, and then to 300 K in a few ps. r²SCAN+rVV10 then relaxed each glass's atoms and volume at 0 K. Springs kept the hot anions from pairing. So fast a quench leaves more disorder than a real glass has, and the composition may really crystallise or unmix. VASP then calculated the cells in r²SCAN+rVV10 at one k-point, without spin. A cell counts as relaxed if no force is over 0.15 eV/Å. A learned potential proposes how the ions follow a strain or a field, and directions in which it slides are pinned. That can leave one cell's modulus a fifth too high. The moduli are Voigt's averages, an upper bound. Neighbours are counted within 1.32 times the cation's usual distance to its three nearest anions, and their means are over the cations. The mean bond length averages each kind of bond's median. The formation energy is from the elements' crystals and molecules, whose runs had their own cutoff and k-meshes, with no correction. The electrons' responses are plain r²SCAN's. The spectrum is of independent electrons on a finer mesh, with the empty bands raised by HSE06's shift. Tauc's line is fitted where α is 30,000 to 200,000 per cm, and no gap is given where it ends well below the cells' lowest transitions. The index is at 633 nm, from ε∞ in a finite field, with that spectrum's dispersion.", "check_against_measurements": {"summary": "Against measurements on dense films and bulk glasses of oxides and oxynitrides, this method's mean error, and its root-mean-square error in a change, were: density 1% low and 5% (45 cases); Young's modulus 18% low and 21% (29 cases); index 1% high and 3% (34 cases); dielectric constant κ 3% low and 37% (76 cases); Tauc gap 13% low and 23% (31 cases, and 1 with no value). Over amorphous materials of all sorts, they were 1% high and 2% for 50 bond lengths, and 1% high and 13% for 53 coordination numbers. No formation energy or thermal conductivity was compared.", "properties": {"density": {"bar": "met", "least_change_taken_as_resolved": "12%"}, "Young's modulus": {"bar": "missed, with an error in a change of 21% (23% among films), against a bar of 11% and 64% for predicting no change", "least_change_taken_as_resolved": "26%"}, "refractive index": {"bar": "missed, with an error in a change of 4.1% among films, against a bar of 3.5% and 19% for predicting no change", "least_change_taken_as_resolved": "7%"}, "dielectric constant κ": {"bar": "missed, with an error in a change of 37% (45% among films), against a bar of 15% and 90% for predicting no change", "least_change_taken_as_resolved": "57%"}, "Tauc gap": {"bar": "missed, with an error in a change of 23%, against a bar of 9% and 39% for predicting no change", "least_change_taken_as_resolved": "26%"}, "mean bond length": {"bar": "missed, with an error in a change of 2.7% among films, against a bar of 2% and 22% for predicting no change", "least_change_taken_as_resolved": "4%"}, "mean coordination number": {"bar": "missed, with an error in a change of 13% (15% among films), against a bar of 10% and 69% for predicting no change", "least_change_taken_as_resolved": "17%"}}}, "density_g_per_cm3": {"mean": 2.282, "standard_error": 0.025, "cells": 6}, "youngs_modulus_gpa": {"mean": 52.208, "standard_error": 1.385, "cells": 5}, "refractive_index": {"mean": 1.502, "standard_error": 0.008, "cells": 4}, "static_dielectric_constant": {"mean": 4.638, "standard_error": 0.129, "cells": 4}, "tauc_gap_ev": {"mean": 7.231, "standard_error": 0.065, "cells": 4}, "mean_coordination": {"mean": 3.764, "standard_error": 0.032, "cells": 6}, "mean_bond_length_angstrom": {"mean": 1.613, "standard_error": 0.004, "cells": 6}, "formation_energy_ev_per_atom": {"mean": -2.808, "standard_error": 0.006, "cells": 6}, "reuss_lower_bound_on_youngs_modulus_gpa": 40.278, "neighbours": {"B": {"O": {"number": 3.042, "median_distance_angstrom": 1.371}}, "Mg": {"O": {"number": 4.556, "median_distance_angstrom": 2.016}}, "O": {"B": {"number": 0.566, "median_distance_angstrom": 1.371}, "Mg": {"number": 0.318, "median_distance_angstrom": 2.016}, "Si": {"number": 1.305, "median_distance_angstrom": 1.62}}, "Si": {"O": {"number": 4.008, "median_distance_angstrom": 1.62}}}, "spectrum": {"note": "Near and below the gap it includes the defect states that so fast a quench leaves.", "photon_energy_ev": [6.2, 6.7, 7.2, 7.7, 8.2, 8.7, 9.2, 9.7, 10.2], "epsilon_2": [0.007, 0.024, 0.057, 0.096, 0.178, 0.357, 0.634, 1.095, 1.453]}, "notes_on_the_results": {"remarks": ["Cell 4 gave no elastic constants. They came out unstable, which this method's noise can cause.", "HSE06's highest filled and lowest empty levels at Γ, which may be a defect's, lie 5.26, 6.11, 6.13, 5.82 eV apart in the cells. It puts the six levels on each side of the gap 1.12 eV further apart, on average, than r²SCAN does.", "Tauc's line is fitted to the cells' mean r²SCAN spectrum of independent electrons, raised by that much, where α is 30,000 to 200,000 cm⁻¹. α first reaches 10,000 cm⁻¹ at 7.10 eV and 100,000 cm⁻¹ at 8.80 eV.", "The cells' own indices are 1.509, 1.483, 1.496, 1.521, and those cells' mean density is 2.276 g/cm³."]}, "run_times": ["melt and quench on the learned potential PET-MAD-S 1.6 (with VASP's single points, to correct its pressure), 6 runs (101 to 103 atoms): 3,037 to 4,124 s each on 4 vCPUs (Intel Xeon).", "r²SCAN+rVV10 relaxation in VASP, 6 runs (101 to 103 atoms): 296 to 671 s each on 16 vCPUs (AMD EPYC, Intel Xeon).", "r²SCAN response to a field in VASP, 4 runs (101 to 103 atoms): 1,141 to 1,776 s each on 16 vCPUs (AMD EPYC).", "r²SCAN response to a field in VASP (again, by damped steps, as the Born charges had missed their sum rule), 3 runs (101 to 103 atoms): 1,256 to 2,176 s each on 16 vCPUs (AMD EPYC).", "r²SCAN+rVV10 force constants in VASP, 4 runs (101 to 103 atoms): 475 to 853 s each on 16 vCPUs (AMD EPYC, Intel Xeon).", "r²SCAN+rVV10 elastic constants in VASP, 5 runs (101 to 103 atoms): 903 to 2,032 s each on 16 vCPUs (AMD EPYC, Intel Xeon).", "HSE06 levels in VASP, 4 runs (101 to 103 atoms): 154 to 197 s each on 16 vCPUs (AMD EPYC, Intel Xeon).", "r²SCAN optical spectrum in VASP, 4 runs (101 to 103 atoms): 419 to 881 s each on 16 vCPUs (AMD EPYC, Intel Xeon).", "r²SCAN+rVV10 elastic constants in VASP, with no result: 855 s on 16 vCPUs (Intel Xeon)."]}